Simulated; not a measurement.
{"formula": "Mg2Al4Si5O18", "space_group": "Cccm", "property": "effective masses", "method": {"name": "r²SCAN without spin–orbit coupling or phonons, as the bare bands' conductivity masses, averaged over each edge's carriers at 300 K", "program": "The DFT code and BoltzTraP2 26.3.1", "known_error": "We have no test on bands as narrow as its holes', whose masses depend strongly on the functional, and whose real carriers often hop as small polarons, while in our tests the electrons' masses of 12 semiconductors were 8% off HSE06's."}, "notes": ["A carrier's mass is the harmonic mean over directions.", "The distance to the next band is the least at one k-point, among the states within 0.1 eV of the edge.", "The remaining notes are on the crystal's structure and ground state.", "The gap in r²SCAN is typically 20 to 30% too narrow, by our tests."], "caution": "The crystal's structure or ground state is in some doubt; see the notes after the results.", "structure": {"cell": {"a": 9.721, "b": 17.09, "c": 9.37}, "sites": [["Mg", "8h", 0, 0.1624, 0.25], ["Al", "8k", 0.25, 0.25, 0.25], ["Al", "8l", 0.1916, 0.0508, 0], ["Si", "4a", 0, 0, 0.25], ["Si", "8l", 0.0781, 0.3071, 0], ["Si", "8l", 0.2381, 0.6355, 0], ["O", "8l", 0.0797, 0.6648, 0], ["O", "8l", 0.1851, 0.3774, 0], ["O", "8l", 0.2499, 0.5435, 0], ["O", "16m", 0.0836, 0.0625, 0.1511], ["O", "16m", 0.1028, 0.2524, 0.1413], ["O", "16m", 0.189, 0.1737, 0.3584]], "relaxed_in": "r²SCAN", "starting_structure": "a calculated one from the Materials Project"}, "values": {"electron_mass_mₑ": 0.51, "electron_masses_by_direction_mₑ": {"along c": 0.5, "along a": 0.52, "along b": 0.52}, "electron_density_of_states_mass_mₑ": 0.51, "effective_density_of_conduction_states_at_300_K_per_cm3": 9.1e+18, "conduction_bottom_at": "Γ", "distance_to_the_next_conduction_band_eV": 1.71, "hole_mass_mₑ": 3.6, "hole_masses_by_direction_mₑ": {"along c": 1.5, "along b": 11, "along a": 18}, "hole_density_of_states_mass_mₑ": 5.4, "effective_density_of_valence_states_at_300_K_per_cm3": 3.1e+20, "valence_top_at": "Γ", "distance_to_the_next_valence_band_eV": 0.01}, "ground_state": {"method": "r²SCAN", "program": "dft", "energy_above_hull_meV_per_atom": 0, "magnetic_order": "none"}, "notes_on_the_results": {"notes": ["The remaining notes are on the crystal's structure and ground state.", "Learned potentials relaxed some other structures of this formula and put them higher, and DFT didn't calculate them, so one may still be lower."]}, "run_times": {"this_property": ["r²SCAN single point with band energies, 5 runs (58 atoms, 16 k-points): from 16 s (bands at 18 k-points) to 2.3 min (bands at 249 k-points) on 16 vCPUs (AMD EPYC), summing to 7.0 min.", "BoltzTraP2, band interpolation and Boltzmann transport (58 atoms, 11 bands, 357 irreducible k-points): 4 s on 4 vCPUs (AMD EPYC).", "Together these used 1.9 vCPU-hours."]}}